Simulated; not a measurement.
{"material": "amorphous Zr₀.₉Ta₀.₁O₂.₀₅ on Si", "family": "amorphous insulators on silicon, germanium and other cubic channels", "design": {"channel": "Si", "host": "Zr", "guest": "Ta", "share": 0.1, "nitrogen": 0}, "what": "band alignment of amorphous Zr₀.₉Ta₀.₁O₂.₀₅ and Si(001), as the mean of 10 stacks", "method": "A stack is periodic, with two abrupt interfaces on Si(001), and has no native oxide, interlayer, hydrogen or fixed charge. The insulator has just enough extra anions to take the electrons of the faces' cut bonds. The insulator was melted and quenched between the faces by the learned potential PET-MAD, with every mass set to 25 u, under restraints that keep the channel whole, its back bonds free of anions, the anions apart and the film unpolarised. Then r²SCAN relaxed it for up to about eight steps at one k-point, with the channel's inner planes held, and lined up the two sides by the potentials at their atoms. The insulator's edges are medians over 6 cells of the glass alone, which PET-MAD quenched and r²SCAN relaxed. They are from PBE0 with 1/ε∞ of exact exchange, in one snapshot of PET-MAD's zero-point and 300 K vibrations. The channel's edges are HSE06's at r²SCAN's lattice, with the valence edge raised as spin–orbit coupling raises r²SCAN's. The code is our DFT code, but for the channel's lattice and spin–orbit shift and the glass's ε∞, which are VASP's. The optical permittivity is from r²SCAN in VASP.", "check_against_measurements": {"summary": "This method failed its check, against internal photoemission from one group on 12 channels and photoemission from seven groups on silicon. Between channels, a change in the insulator's conduction edge over the channel's valence edge was 0.68 eV off (root mean square), where 0.5 was allowed and predicting no change gives 0.70. A change of insulator was 0.69 eV off for electrons, against 0.64, and 0.87 for holes, against 0.92. Without silica, both were about twice as far off as predicting no change. Against internal photoemission, the conduction edges of insulators other than silica lay 0.5 eV too low on silicon, on average, and 0.5 eV too high on germanium. Barriers for holes were 0.7 eV too high on average, and Al₂O₃'s and HfO₂'s on silicon 0.9 to 2.3 eV too high. Nine of the alloy channels weren't compared, SiGe among them. The channel's gap, which the barrier for electrons subtracts, is unchecked, as are the density, the permittivity and the bonds.", "properties": {}}, "caveats": ["The potential feels no long-range field, and it sets where the ions near the interface end up, and so the interface's dipole. Melting eight pairs again in r²SCAN moved their mean barriers by up to 0.7 eV, and the standard errors leave that out.", "A stack has a gap if r²SCAN gives it over 0.3 eV at its one k-point. The others are averaged in, and the mean is unsound if they are the majority.", "By our own rule, a cell is partly crystallised if its cations' strongest Bragg peak is over half a perfect crystal's. Glassy ones have 0.15 to 0.4 of it, and some lie between.", "The hybrid's gaps of these glasses can miss those of real films by about 2 eV either way. Silica's is 9.9 eV against a measured 8.9 (Afanas'ev and Stesmans, 2000)."], "why_null": "On silicon, melts by this potential put the conduction edges of Al₂O₃, AlN and ZrO₂ 0.9 to 1.7 eV below those from internal photoemission, so such melts' barriers are left null where the cations are mostly Al or mostly Zr.", "against_photoemission": "This very pair wasn't compared. In the check's ZrO₂ on Si, the insulator's conduction edge over the channel's valence edge is 0.57 eV below the median of 3 series of measurements (whose values span 1.0 eV), and the barrier for holes is 0.30 eV above the median of 3 series of measurements (whose values span 0.6 eV). This design may miss by another amount.", "percent_of_stacks_with_a_gap": 100.0, "channel_gap_ev": 1.117, "values": {"electron_barrier_ev": null, "hole_barrier_ev": null, "insulator_gap_ev": 5.444, "density_g_cm3": 5.495, "optical_permittivity": 4.392}, "standard_errors_of_sampling": {"electron_barrier_ev": null, "hole_barrier_ev": null, "insulator_gap_ev": 0.091, "density_g_cm3": 0.124, "optical_permittivity": 0.099}, "standard_deviation_between_stacks_ev": 0.208, "with_the_glass_edges_from": {"r2scan": {"electron_barrier_ev": null, "hole_barrier_ev": null}, "hse06": {"electron_barrier_ev": null, "hole_barrier_ev": null}, "dielectric_dependent_pbe0_at_rest": {"electron_barrier_ev": null, "hole_barrier_ev": null}}, "partly_crystallised_but_counted_with_the_rest": {"stacks": "1 of 10", "cells_of_the_glass": "0 of 6"}, "definitions": "The barrier for holes is the channel's valence edge less the insulator's, and that for electrons is the insulator's conduction edge less the channel's. By our own rule, the glass's valence edge passes over one filled level for every 20 anions, which in oxides usually puts it 0.2 to 0.7 eV under the highest, and with nitrogen can put it further. Its conduction edge passes over up to as many empty levels that are spread over fewer than ten atoms.", "run_times": ["r²SCAN and HSE06 on the channel's crystal in our DFT code (8 atoms): 26 s on 16 vCPUs (Intel Xeon).", "melt, quench and vibrations of the glass with PET-MAD, 6 runs (107 atoms): 2,308 to 2,404 s each on 4 vCPUs (AMD EPYC).", "r²SCAN relaxation of the glass in our DFT code, 6 runs (107 atoms): 113 to 614 s each on 16 vCPUs (AMD EPYC, Intel Xeon).", "levels of the glass in our DFT code, once with HSE06 and twice with dielectric-dependent PBE0, 6 runs (107 atoms): 336 to 632 s each on 16 vCPUs (AMD EPYC, Intel Xeon).", "melt and quench of the insulator on the channel with PET-MAD, 10 runs (214 atoms): 553 to 1,282 s each on 16 vCPUs (AMD EPYC, Intel Xeon).", "r²SCAN relaxation of the stack in our DFT code, 10 runs (214 atoms): 84 to 175 s each on 16 vCPUs (AMD EPYC, Intel Xeon)."]}